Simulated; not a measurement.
{"formula": "BiO(NO3)", "space_group": "Aem2", "property": "Raman spectrum", "method": {"name": "harmonic modes at Γ, from force constants by displacements in r²SCAN+rVV10, and Born charges and Raman tensors by perturbation theory in r²SCAN, with Placzek's formula for a powder's areas at 532 nm and 300 K, off resonance", "program": "The DFT code, with our own scripts for the modes, their symmetries and their areas", "known_error": "In our tests on 40 insulators, half of 110 measured Raman lines were met within 1.4%, and nine in ten within 7%; the line of largest area was the one that is measured strongest in 8 of 10 crystals (whose spectra we took from memory), and no efficiency was set against a measured one."}, "notes": ["Strongest means of largest area. Widths aren't calculated, and a narrow line may stand taller.", "Only a few kinds of bond are examined in naming a mode's motion, so it may also stretch others.", "The vibrations are calculated without spin–orbit coupling, which can shift them with such heavy atoms.", "Stability away from Γ wasn't calculated.", "The remaining notes are on the crystal's structure and ground state.", "Without spin–orbit coupling, a wide gap in r²SCAN+rVV10 of an oxide of Bi is typically within about 10% of the measured edge of absorption.", "With spin–orbit coupling a gap in r²SCAN+rVV10 is usually too narrow, so it needn't be nearer the real one than the gap without."], "caution": "The crystal's structure or ground state is in some doubt; see the notes after the results.", "values": {"lines_allowed_by_symmetry": 33, "strongest_line_cm-1": 84, "strongest_line_percent_of_area": 26, "strongest_line_efficiency_1e-9_per_cm_per_sr": 420, "total_efficiency_1e-9_per_cm_per_sr": 1600, "lines": [{"frequency_cm-1": 70, "symmetry": "B2", "area_percent_of_strongest": 3, "kinetic_energy_and_motion": "O 69%, Bi 16%, N 16%; shifts NO₃ groups"}, {"frequency_cm-1": 71, "symmetry": "A2", "area_percent_of_strongest": 3, "kinetic_energy_and_motion": "O 71%, Bi 15%"}, {"frequency_cm-1": 76, "symmetry": "B1", "area_percent_of_strongest": "<1", "kinetic_energy_and_motion": "Bi 94%"}, {"frequency_cm-1": 84, "symmetry": "A1", "area_percent_of_strongest": 100, "kinetic_energy_and_motion": "O 68%, N 16%, Bi 16%; shifts NO₃ groups"}, {"frequency_cm-1": 85, "symmetry": "A2", "area_percent_of_strongest": 10, "kinetic_energy_and_motion": "Bi 84%"}, {"frequency_cm-1": 106, "symmetry": "B2", "area_percent_of_strongest": 7, "kinetic_energy_and_motion": "O 94%; turns NO₃ groups"}, {"frequency_cm-1": 115, "symmetry": "B1", "area_percent_of_strongest": 2, "kinetic_energy_and_motion": "O 73%, N 19%; shifts NO₃ groups"}, {"frequency_cm-1": 131, "symmetry": "A1", "area_percent_of_strongest": 37, "kinetic_energy_and_motion": "Bi 78%, O 18%"}, {"frequency_cm-1": 148, "symmetry": "B1", "area_percent_of_strongest": 9, "kinetic_energy_and_motion": "O 77%; shifts NO₃ groups"}, {"frequency_cm-1": 149, "symmetry": "B2", "area_percent_of_strongest": 24, "kinetic_energy_and_motion": "O 93%; stretches Bi–O"}, {"frequency_cm-1": 164, "symmetry": "A1", "area_percent_of_strongest": 36, "kinetic_energy_and_motion": "O 88%; turns NO₃ groups"}, {"frequency_cm-1": 169, "symmetry": "A2", "area_percent_of_strongest": "<1", "kinetic_energy_and_motion": "O 92%; turns NO₃ groups"}, {"frequency_cm-1": 207, "symmetry": "B1", "area_percent_of_strongest": 19, "kinetic_energy_and_motion": "O 86%; turns NO₃ groups"}, {"frequency_cm-1": 207, "symmetry": "A2", "area_percent_of_strongest": 3, "kinetic_energy_and_motion": "O 100%; turns NO₃ groups"}, {"frequency_cm-1": 223, "symmetry": "A1", "area_percent_of_strongest": 21, "kinetic_energy_and_motion": "O 81%; stretches Bi–O"}, {"frequency_cm-1": 226, "symmetry": "B2", "area_percent_of_strongest": 5, "kinetic_energy_and_motion": "O 99%; turns NO₃ groups"}, {"frequency_cm-1": 268, "symmetry": "A1", "area_percent_of_strongest": 10, "kinetic_energy_and_motion": "O 78%, Bi 17%; stretches Bi–O"}, {"frequency_cm-1": 329, "symmetry": "B1", "area_percent_of_strongest": 2, "kinetic_energy_and_motion": "O 98%; stretches Bi–O"}, {"frequency_cm-1": 381, "symmetry": "A2", "area_percent_of_strongest": 2, "kinetic_energy_and_motion": "O 100%; stretches Bi–O"}, {"frequency_cm-1": 401, "symmetry": "B2", "area_percent_of_strongest": 2, "kinetic_energy_and_motion": "O 99%; stretches Bi–O"}, {"frequency_cm-1": 508, "symmetry": "B1", "area_percent_of_strongest": "<1", "kinetic_energy_and_motion": "O 96%; stretches Bi–O"}, {"frequency_cm-1": 695, "symmetry": "B2", "area_percent_of_strongest": "<1", "kinetic_energy_and_motion": "O 96%; bends NO₃ groups"}, {"frequency_cm-1": 701, "symmetry": "A2", "area_percent_of_strongest": 4, "kinetic_energy_and_motion": "O 96%; bends NO₃ groups"}, {"frequency_cm-1": 724, "symmetry": "B1", "area_percent_of_strongest": "<1", "kinetic_energy_and_motion": "O 88%; bends NO₃ groups"}, {"frequency_cm-1": 728, "symmetry": "A1", "area_percent_of_strongest": 2, "kinetic_energy_and_motion": "O 91%; bends NO₃ groups"}, {"frequency_cm-1": 797, "symmetry": "A1", "area_percent_of_strongest": "<1", "kinetic_energy_and_motion": "N 76%, O 24%; bends NO₃ groups"}, {"frequency_cm-1": 798, "symmetry": "B1", "area_percent_of_strongest": "<1", "kinetic_energy_and_motion": "N 75%, O 25%; bends NO₃ groups"}, {"frequency_cm-1": 1033, "symmetry": "B1", "area_percent_of_strongest": 4, "kinetic_energy_and_motion": "O 93%; stretches N–O"}, {"frequency_cm-1": 1045, "symmetry": "A1", "area_percent_of_strongest": 49, "kinetic_energy_and_motion": "O 95%; stretches N–O"}, {"frequency_cm-1": 1155, "symmetry": "B2", "area_percent_of_strongest": 3, "kinetic_energy_and_motion": "N 72%, O 28%; stretches N–O antisymmetrically"}, {"frequency_cm-1": 1166, "symmetry": "A2", "area_percent_of_strongest": 2, "kinetic_energy_and_motion": "N 73%, O 27%; stretches N–O antisymmetrically"}, {"frequency_cm-1": 1576, "symmetry": "B1", "area_percent_of_strongest": 2, "kinetic_energy_and_motion": "N 63%, O 37%; stretches N–O antisymmetrically"}, {"frequency_cm-1": 1627, "symmetry": "A1", "area_percent_of_strongest": 12, "kinetic_energy_and_motion": "N 64%, O 36%; stretches N–O antisymmetrically"}], "optical_modes_by_where_symmetry_allows_them": {"Raman": "7A2", "Raman and infrared": "9A1 + 10B1 + 7B2"}, "mean_electronic_permittivity": 4.05}, "structure": {"cell": {"a": 9.434, "b": 5.762, "c": 5.763}, "sites": [["Bi", "4c", 0.1285, 0.25, 0], ["N", "4c", 0.3586, 0.25, 0.3599], ["O", "4a", 0, 0, 0.2079], ["O", "4c", 0.4629, 0.25, 0.4771], ["O", "8d", 0.2975, 0.0626, 0.2906]], "relaxed_in": "r²SCAN+rVV10", "starting_structure": "a calculated one, made by putting other elements into a structure from the Materials Project or the Crystallography Open Database and relaxing it with the learned potential PET-OMat"}, "ground_state": {"method": "r²SCAN+rVV10", "program": "dft", "energy_above_hull_meV_per_atom": 43, "magnetic_order": "none"}, "notes_on_the_results": {"notes": ["In the vibration at 84 cm⁻¹, with the largest move of an atom taken as 0.1 Å, the first-order changes of length include −0.01 to +0.02 Å for Bi–O (2.23 to 2.55 Å long, and changing most at 2.55).", "For the three strongest lines, the sites with at least 15% of the kinetic energy are: O2 (53%), N (16%) and Bi (16%) in the A1 line at 84 cm⁻¹; O3 (73%) and O2 (21%) in the A1 line at 1045 cm⁻¹; Bi (78%) in the A1 line at 131 cm⁻¹. An element's sites are numbered in the structure's order.", "Polar modes are given at their transverse frequencies, with only the Raman area that is scattered within about 15 cm⁻¹ of those. Their longitudinal and oblique waves scatter at other frequencies, up to 1641 cm⁻¹, and are left out of the lines, the total and the shares.", "The remaining notes are on the crystal's structure and ground state.", "The crystal lies 43 meV per atom above another structure of this formula, one built by analogy with a form of YNO₄, in space group Pcca."]}, "run_times": {"this_property": ["r²SCAN+rVV10 finite-difference Γ-point phonons with their ground state (12 atoms, 64 k-points): 50 s on 16 vCPUs (Intel Xeon).", "r²SCAN DFPT permittivity and Born charges with their ground state (12 atoms, 64 k-points, further k-points of its own for the field's response): 14 s on 16 vCPUs (AMD EPYC).", "r²SCAN DFPT Raman tensors and χ⁽²⁾ with their ground state (12 atoms, 32 k-points, 75-point k-mesh for the density and further k-points of its own for the field's response): 54 s on 16 vCPUs (AMD EPYC).", "Together these used 31 vCPU-minutes."]}}